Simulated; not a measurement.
{"material": "Pt5AlP", "space_group": "P4/mmm (123)", "method": "Plane-wave PAW DFT in our DFT code, on a perfect, fully ordered crystal, which may really be disordered, or stable only at another pressure or temperature. The main method, r²SCAN, relaxed it at 0 K within its space group, and searched its primitive cell for a lower electronic or magnetic state. Its Fermi surface is in r²SCAN, PBEsol, LAK (the meta-GGA of Lebeda, Aschebrock and Kümmel), HSE06 and r²SCAN with spin–orbit coupling, all from that structure and any moments, with no further search. Spin–orbit coupling is left out unless it's named. The interpolated bands were cut into sheets at a row of energies, for a thermal mean at 295 K, and Chambers's formula was summed over the electrons' semiclassical orbits on them, without magnetic breakdown. Except in any section on phonons, the scattering isn't calculated. Every state is assumed to have either the same mean free path λ or the same relaxation time, whose size then cancels from the weak-field Hall coefficient. The Hall tensors for assumed scattering in r²SCAN, PBEsol, LAK, HSE06 and r²SCAN with spin–orbit coupling, at 295 K, and any bands' parts of them, come instead from further runs, in which our own code summed the weak-field limit of Chambers's formula over the sheets' triangles, with no orbits. Those sheets were cut at the usual accuracy.", "definitions": "The Hall tensor R is that of E = (R B) × J, and is negative for electrons. Its mean is a third of its trace. The Hall density is 1/|eR|, from that mean, and counts the carriers only for a single round pocket. ρλ is the resistivity times an equal path, and its mean is that of the mean conductivity. The Hall mobility is the size of the mean R over the mean resistivity, so in an anisotropic metal it mixes directions. It's left out where the anisotropy is extreme, or puts it above the mobility for every choice of axes. The ballistic conductance is per area of the named plane. x lies along a, y in the plane of a and b, and z at right angles to both.", "tests": "Our tests, as shares of a Hall tensor's largest component (or of 0.5e-10 m³/C, if that is more), for assumed scattering: in the main method, finer meshes and sheets moved about 4,000 metals' tensors at 0 K by a median 0.3%, about one in 100 by over 10%, and the worst by 56%. Our own sum over the triangles stands in for the orbits where the usual sheets failed, where ρλ differs over tenfold between directions, or where the tensors at 0 and 295 K lie very far apart. In PBEsol, VASP with BoltzTraP2 repeated 131 cells of up to 8 atoms within a median 2.5% for equal paths and 5% for equal times, though a tenth were over about 20% off, and the worst 73%. The finer settings moved the mean transverse magnetoresistance at 100 T nm by a median 0.3% of itself and up to 20%, where it's over 0.001%. HSE06's k-mesh is twice as coarse as the others', and neither it nor the phonons' meshes were tested.", "lab_check": "Our Hall coefficients missed their lab check, which was fixed beforehand for equal paths. In 15 nonmagnetic compounds at room temperature, two of them silicides and none an aluminide, the main method's differed from the measured ones by a median 59%, with one sign wrong, and 5 of 14 elements' signs were wrong too. For equal times the compounds' differed by 57%, with no sign wrong. With the phonons' own scattering they differed by 39%, with no sign wrong, in the 14 that gave a value. Most of the measurements are of films or were read off figures, and three doubtful ones were left out. Other studies of three of our worst misses, which we looked for only afterwards, differ from those used by up to tenfold and lie nearer to ours, so these figures may overstate our errors up to twofold.", "series": ["Crystals in P4/mmm with 1 P, 1+4 Pt and 1 X in the primitive cell: Hall coefficients"], "doubts": ["Some of these results are doubtful; see the notes after them."], "with_the_phonons'_scattering": {"method": "The linearised Boltzmann equation was solved at 295 K, at each functional's own 0 K lattice and without spin–orbit coupling, with harmonic phonons and their couplings from density-functional perturbation theory. It leaves out thermal expansion, anharmonicity, defects and all other scattering. The mean free path is ρλ over the resistivity, averaged over three axes.", "by_method": {"r²SCAN": {"Hall_coefficient_1e-10_m3_C": {"field along a": 10.7, "field along c": 9.14, "mean": 10.2}, "resistivity_uohm_cm": {"along a": 24.8, "along c": 15.8, "mean": 20.8}, "mean_free_path_nm": 18.8, "Hall_mobility_cm2_V_s": 49.0, "cell_lengths_A": [3.915, 3.915, 6.83]}}, "the_resistivity's_lab_check": "This method missed its lab check. At room temperature the main method differed from the measured phonon-limited resistivities of 10 compounds by a factor of 1.6 on average (7 too low). Studies of one compound can differ by 70%. It differed from 16 less certain values, most of which include defects' resistance, by a factor of 1.9 on average (15 too low)."}, "Hall_coefficient_at_295_K_for_assumed_scattering_1e-10_m3_C": {"r²SCAN": {"equal_mean_free_paths": {"field along a": -0.972, "field along c": 21.2, "mean": 6.41}, "equal_relaxation_times": {"field along a": 12.1, "field along c": 5.77, "mean": 9.99}}, "PBEsol": {"equal_mean_free_paths": {"field along a": -1.62, "field along c": 18.3, "mean": 5.01}, "equal_relaxation_times": {"field along a": 11.8, "field along c": 5.81, "mean": 9.79}}, "LAK": {"equal_mean_free_paths": {"field along a": -0.711, "field along c": 24.8, "mean": 7.8}, "equal_relaxation_times": {"field along a": 12.1, "field along c": 7.41, "mean": 10.5}}, "HSE06": {"equal_mean_free_paths": {"field along a": -0.021, "field along c": 6.29, "mean": 2.08}, "equal_relaxation_times": {"field along a": 11.0, "field along c": 1.93, "mean": 8.0}}, "r²SCAN with spin–orbit coupling": {"equal_mean_free_paths": {"field along a": -0.586, "field along c": 0.843, "mean": -0.11}, "equal_relaxation_times": {"field along a": 13.3, "field along c": 0.386, "mean": 9.0}}}, "its_mean_for_equal_paths": {"sign": "The methods disagree on its sign.", "range_across_methods_1e-10_m3_C": 7.91, "as_percent_of_their_mean_size": 180.0, "equal_times_give_the_opposite_sign_in": ["r²SCAN with spin–orbit coupling"]}, "from_that_mean": {"r²SCAN": {"sign": "as of holes", "Hall_density_1e22_per_cm3": 0.974, "Hall_density_per_atom": 0.146, "Hall_mobility_for_each_nm_of_path_cm2_V_s": 1.62}, "PBEsol": {"sign": "as of holes", "Hall_density_1e22_per_cm3": 1.24, "Hall_density_per_atom": 0.186, "Hall_mobility_for_each_nm_of_path_cm2_V_s": 1.29}, "LAK": {"sign": "as of holes", "Hall_density_1e22_per_cm3": 0.801, "Hall_density_per_atom": 0.12, "Hall_mobility_for_each_nm_of_path_cm2_V_s": 2.0}, "HSE06": {"sign": "as of holes", "Hall_density_1e22_per_cm3": 3.0, "Hall_density_per_atom": 0.448, "Hall_mobility_for_each_nm_of_path_cm2_V_s": 0.449}}, "by_band_in_r²SCAN_for_equal_paths": {"about": "The bands near the Fermi level, upwards in energy, but for those with next to no part. Two that a screw axis sticks together on a face of the zone count as one.", "bands": [{"percent_of_the_conductivity": 2.3, "part_of_the_mean_Hall_coefficient_1e-10_m3_C": 2.46}, {"percent_of_the_conductivity": 5.5, "part_of_the_mean_Hall_coefficient_1e-10_m3_C": 3.91}, {"percent_of_the_conductivity": 45.8, "part_of_the_mean_Hall_coefficient_1e-10_m3_C": 9.3}, {"percent_of_the_conductivity": 46.2, "part_of_the_mean_Hall_coefficient_1e-10_m3_C": -8.75}, {"percent_of_the_conductivity": 0.2, "part_of_the_mean_Hall_coefficient_1e-10_m3_C": -0.512}]}, "magnetoresistance": {"about": "The rise of the resistivity in a field, in % and to no finer than 0.001, for equal paths. It depends only on the field times the path. A mean is over fields and currents along x, y and z. These values have no lab check.", "transverse_mean": {"r²SCAN": {"100 T nm": 1.4, "1000 T nm": 45.0}, "PBEsol": {"100 T nm": 1.5, "1000 T nm": 47.0}, "LAK": {"100 T nm": 1.5, "1000 T nm": 46.0}, "HSE06": {"100 T nm": 1.1, "1000 T nm": 40.0}, "r²SCAN with spin–orbit coupling": {"100 T nm": 1.1, "1000 T nm": 43.0}}, "longitudinal_mean": {"r²SCAN": {"100 T nm": 0.38, "1000 T nm": 10.0}, "PBEsol": {"100 T nm": 0.39, "1000 T nm": 10.0}, "LAK": {"100 T nm": 0.39, "1000 T nm": 10.0}, "HSE06": {"100 T nm": 0.25, "1000 T nm": 9.7}, "r²SCAN with spin–orbit coupling": {"100 T nm": 0.26, "1000 T nm": 10.0}}, "in_r²SCAN_at_100_T_nm": {"field along x": {"current along x": 0.48, "current along y": 1.2, "current along z": 1.1}, "field along y": {"current along x": 1.2, "current along y": 0.48, "current along z": 1.1}, "field along z": {"current along x": 2.0, "current along y": 2.0, "current along z": 0.17}}}, "Fermi_surface": {"r²SCAN": {"rho_lambda_1e-16_ohm_m2": {"along a": 45.5, "along c": 31.3, "mean": 39.5}, "mean_speed_1e5_m_s": 7.58, "ballistic_conductance_1e15_S_m2": {"(001)": 0.211, "(100)": 0.173, "(110)": 0.175, "(101)": 0.188, "(111)": 0.18}}, "PBEsol": {"rho_lambda_1e-16_ohm_m2": {"along a": 44.0, "along c": 31.3, "mean": 38.7}, "mean_speed_1e5_m_s": 7.05, "ballistic_conductance_1e15_S_m2": {"(001)": 0.211, "(100)": 0.177, "(110)": 0.18, "(101)": 0.192, "(111)": 0.185}}, "LAK": {"rho_lambda_1e-16_ohm_m2": {"along a": 44.2, "along c": 31.4, "mean": 38.9}, "mean_speed_1e5_m_s": 7.57, "ballistic_conductance_1e15_S_m2": {"(001)": 0.211, "(100)": 0.178, "(110)": 0.179, "(101)": 0.191, "(111)": 0.184}}, "HSE06": {"rho_lambda_1e-16_ohm_m2": {"along a": 57.0, "along c": 33.9, "mean": 46.4}, "mean_speed_1e5_m_s": 9.44, "ballistic_conductance_1e15_S_m2": {"(001)": 0.196, "(100)": 0.144, "(110)": 0.144, "(101)": 0.158, "(111)": 0.149}}, "r²SCAN with spin–orbit coupling": {"rho_lambda_1e-16_ohm_m2": {"along a": 50.5, "along c": 31.5, "mean": 42.0}, "mean_speed_1e5_m_s": 7.21, "ballistic_conductance_1e15_S_m2": {"(001)": 0.21, "(100)": 0.159, "(110)": 0.161, "(101)": 0.175, "(111)": 0.166}}}, "at_0_K": {"Hall_coefficient_1e-10_m3_C": {"r²SCAN": {"equal_mean_free_paths": {"field along a": -0.725, "field along c": 28.2, "mean": 8.93}, "equal_relaxation_times": {"field along a": 12.3, "field along c": 5.45, "mean": 9.99}}, "HSE06": {"equal_mean_free_paths": {"field along a": 0.147, "field along c": 0.2, "mean": 0.165}, "equal_relaxation_times": {"field along a": 11.3, "field along c": 1.63, "mean": 8.11}}, "r²SCAN with spin–orbit coupling": {"equal_mean_free_paths": {"field along a": -0.099, "field along c": -2.56, "mean": -0.917}, "equal_relaxation_times": {"field along a": 13.6, "field along c": -0.241, "mean": 9.0}}}, "largest_change_of_a_component_with_finer_meshes_and_sheets_in_r²SCAN": {"equal_mean_free_paths": {"1e-10_m3_C": 0.042, "percent_of_the_largest_component": 0.1}, "equal_relaxation_times": {"1e-10_m3_C": 0.02, "percent_of_the_largest_component": 0.2}}}, "copper_calculated_likewise": {"Hall_coefficient_at_295_K_1e-10_m3_C": {"with_the_phonons'_scattering": {"r²SCAN": -0.399, "PBEsol": -0.389, "RPBE": -0.477}, "equal_mean_free_paths": {"r²SCAN": -0.357, "PBEsol": -0.358, "LAK": -0.35, "HSE06": -0.375}, "equal_relaxation_times": {"r²SCAN": -0.452, "PBEsol": -0.453, "LAK": -0.444, "HSE06": -0.472}}, "transverse_magnetoresistance_at_100_T_nm_percent": {"r²SCAN": 0.027, "PBEsol": 0.027, "LAK": 0.027, "HSE06": 0.028}}, "structure_in_r²SCAN": {"conventional_cell": {"lengths_A": [3.9151, 3.9151, 6.8295], "angles_deg": [90.0, 90.0, 90.0]}, "primitive_vectors_A": [[3.9151, 0.0, 0.0], [0.0, 3.9151, 0.0], [0.0, 0.0, 6.8295]], "fractional_sites": [["Pt", 0.0, 0.0, 0.0], ["Pt", 0.0, 0.5, 0.2873], ["Pt", 0.5, 0.0, 0.2873], ["Pt", 0.0, 0.5, 0.7127], ["Pt", 0.5, 0.0, 0.7127], ["Al", 0.5, 0.5, 0.0], ["P", 0.0, 0.0, 0.5]]}, "notes_on_the_results": {"doubts": ["For a field along at least one axis, the Hall coefficient's sign depends on the scattering."]}, "run_times": ["r²SCAN relaxation of the crystal, with a search for lower electronic states, in our DFT code (7 atoms): 56 s on 32 vCPUs (AMD EPYC).", "r²SCAN Fermi sheets at 295 K, with their orbits in a magnetic field, in our DFT code (7 atoms): 426 s on 16 vCPUs (Intel Xeon).", "r²SCAN Fermi sheets at 0 K, with their orbits in a magnetic field, in our DFT code, 2 runs (7 atoms): 18 to 50 s each on 16 vCPUs (AMD EPYC, AMD EPYC 9755).", "PBEsol Fermi sheets at 295 K, with their orbits in a magnetic field, in our DFT code (7 atoms): 185 s on 16 vCPUs (AMD EPYC).", "LAK Fermi sheets at 295 K, with their orbits in a magnetic field, in our DFT code (7 atoms): 207 s on 16 vCPUs (AMD EPYC).", "HSE06 Fermi sheets at 295 K, with their orbits in a magnetic field, in our DFT code (7 atoms): 104 s on 16 vCPUs (AMD EPYC).", "HSE06 Fermi sheets at 0 K, with their orbits in a magnetic field, in our DFT code (7 atoms): 29 s on 16 vCPUs (AMD EPYC).", "r²SCAN with spin–orbit coupling Fermi sheets at 295 K, with their orbits in a magnetic field, in our DFT code (7 atoms): 163 s on 16 vCPUs (AMD EPYC).", "r²SCAN with spin–orbit coupling Fermi sheets at 0 K, with their orbits in a magnetic field, in our DFT code (7 atoms): 41 s on 16 vCPUs (AMD EPYC).", "r²SCAN phonons and their Hall coefficient, in our DFT code (7 atoms): 4,280 s on 32 vCPUs (Intel Xeon).", "r²SCAN Fermi sheets at 295 K, for the sum over their triangles, in our DFT code (7 atoms): 195 s on 16 vCPUs (AMD EPYC).", "PBEsol Fermi sheets at 295 K, for the sum over their triangles, in our DFT code (7 atoms): 99 s on 16 vCPUs (AMD EPYC).", "LAK Fermi sheets at 295 K, for the sum over their triangles, in our DFT code (7 atoms): 132 s on 16 vCPUs (AMD EPYC).", "HSE06 Fermi sheets at 295 K, for the sum over their triangles, in our DFT code (7 atoms): 94 s on 16 vCPUs (AMD EPYC).", "r²SCAN with spin–orbit coupling Fermi sheets at 295 K, for the sum over their triangles, in our DFT code (7 atoms): 212 s on 16 vCPUs (Intel Xeon)."]}